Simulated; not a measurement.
{"formula": "Ba3(UO2)2(As2O7)(AsO4)2", "space_group": "C2/c", "property": "band gap", "method": {"name": "HSE06, without phonons or spin–orbit coupling, but for the values that name the coupling", "program": "dft", "known_error": ""}, "notes": ["HSE06's band edges were sought on its k-mesh, at points where the ground state's bands lie at or near their edges, and where its own levels pointed to a narrower gap. So a place that symmetry doesn't fix is usually taken from those bands, and is only rough.", "The change that spin–orbit coupling makes to the gap is from HSE06 made self-consistent with it.", "HSE06's band edges weren't searched for again with the coupling, so its gap with that may really be narrower.", "Coordinates of k are in the reciprocal axes of the conventional cell."], "caution": "The crystal's structure or ground state is in some doubt; see the notes after the results.", "structure": {"cell": {"a": 19.189, "b": 9.636, "c": 9.636, "beta": 95.25}, "sites": [["Ba", "4e", 0, 0.1186, 0.25], ["Ba", "8f", 0.1321, 0.4586, 0.6053], ["U", "8f", 0.182, 0.0331, 0.0754], ["As", "8f", 0.0408, 0.2498, 0.9059], ["As", "8f", 0.1894, 0.2503, 0.3244], ["O", "4e", 0, 0.8222, 0.25], ["O", "8f", 0.0183, 0.3069, 0.4915], ["O", "8f", 0.0731, 0.0966, 0.9712], ["O", "8f", 0.0954, 0.3728, 0.8635], ["O", "8f", 0.1257, 0.2572, 0.1912], ["O", "8f", 0.1331, 0.0395, 0.7074], ["O", "8f", 0.1595, 0.1788, 0.4679], ["O", "8f", 0.212, 0.4141, 0.3696], ["O", "8f", 0.2321, 0.105, 0.9454], ["O", "8f", 0.2484, 0.3478, 0.7382]], "relaxed_in": "r²SCAN", "starting_structure": "a measured one from the Crystallography Open Database"}, "values": {"band_gap_eV": 4.52, "gap_type": "direct", "valence_top_at": "near k = (0, 0.5, 0)", "conduction_bottom_at": "near k = (0, 0.5, 0)", "least_direct_gap_eV": 4.52, "band_gap_with_spin_orbit_eV": 4.3, "least_direct_gap_with_spin_orbit_eV": 4.3}, "ground_state": {"method": "r²SCAN", "program": "dft", "energy_above_hull_meV_per_atom": 0, "band_gap_eV": 2.75, "band_gap_with_spin_orbit_eV": 2.47, "magnetic_order": "none"}, "notes_on_the_results": {"notes": ["The conduction bands are as low at the zone-boundary point k = (1, 0, 0), to within 0.01 eV.", "A uranyl group also absorbs light from about 2.5 eV (Skrodzki et al., 2018, Sci. Rep. 8, 11629), by an excitation within the group, which a band gap leaves out.", "The remaining notes are on the crystal's structure and ground state.", "The ground state's band edges weren't searched for again with spin–orbit coupling, so its gap with that may be too wide."]}, "run_times": {"this_property": ["HSE06 single point with band energies, 2 runs (56 atoms): 3.0 min (6 k-points, bands at 3 k-points) and 14 min (15 k-points, bands at 7 k-points) on 32 vCPUs.", "HSE06+SOC single point with band energies (56 atoms, 6 k-points, bands at 3 k-points): 59 min on 32 vCPUs (Intel Xeon).", "Together these used 41 vCPU-hours."]}}